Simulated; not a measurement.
{"formula": "Rb3Ce2AcSe6", "space_group": "C2/m", "property": "refractive index and optical absorption", "method": {"name": "r²SCAN+rVV10 by independent particles, moved to HSE06's gap, without excitons, local fields, phonons or spin–orbit coupling", "program": "dft", "known_error": "We have no test on magnets, and in our tests on 54 other crystals with direct gaps over 1.2 eV, it missed the refractive index measured below the gap by 3% on average."}, "notes": ["Spin–orbit coupling, which is left out, splits a partly filled f shell, and may change the gap and this spectrum markedly.", "The onsets share the error of HSE06's gap. We have no test on such magnets, and in our tests on 44 magnetic insulators of 3d metals HSE06 missed the measured gap by 0.7 eV on average.", "Coordinates of k are in the reciprocal axes of the conventional cell.", "The remaining notes are on the crystal's structure and ground state.", "r²SCAN leaves the 4f electron of trivalent Ce at the Fermi level, which can make an insulator a metal. A partly filled 4f shell has several states in r²SCAN, and a calculation can end in one that is up to 0.1 eV per atom above the lowest.", "r²SCAN+rVV10 can choose the wrong magnetic order, or give one to a crystal that really has none."], "caution": "Some of these results are doubtful; see the notes after them.", "values": {"refractive_index_at_long_wavelengths": 2.02, "electronic_permittivity": 4.09, "refractive_index_at_589_nm": 2.08, "refractive_index_at_589_nm_by_polarisation": {"perpendicular to the ab plane": 2.01, "along b": 2.11, "along a": 2.11}, "birefringence_at_long_wavelengths": 0.086, "birefringence_at_589_nm": 0.1, "abbe_number": 25, "onset_of_direct_absorption_at_1_per_μm_eV": 3.32, "onset_above_band_gap_eV": 0.21, "onset_of_direct_absorption_at_10_per_μm_eV": 5.1, "direct_absorption_at_589_nm_per_μm": 0, "efficiency_of_an_ideal_solar_cell_0.5_μm_thick_by_direct_absorption_percent": 1.0}, "structure": {"cell": {"a": 7.717, "b": 13.368, "c": 8.298, "beta": 108.1}, "sites": [["Rb", "2a", 0, 0, 0], ["Rb", "4g", 0, 0.3349, 0], ["Ce", "4h", 0, 0.1668, 0.5], ["Ac", "2d", 0, 0.5, 0.5], ["Se", "4i", 0.2254, 0, 0.7055], ["Se", "8j", 0.2403, 0.3284, 0.7056]], "relaxed_in": "r²SCAN+rVV10", "starting_structure": "a calculated one from the Alexandria database"}, "ground_state": {"method": "r²SCAN+rVV10", "program": "dft", "energy_above_hull_meV_per_atom": 3, "magnetic_order": "antiferromagnetic"}, "notes_on_the_results": {"notes": ["Every transition is moved up by 2.23 eV, which makes the least direct gap 3.31 eV, as in HSE06. The band gap in HSE06 is 3.11 eV, and without phonons nothing is absorbed between the two.", "The transition across r²SCAN+rVV10's least direct gap, at the zone-boundary point k = (0, 1, 0.5), is forbidden or nearly so: its Kane energy 2|p|²/m is under 0.01 eV. The first transition at that point whose mean Kane energy is 1 eV or more lies 2.47 eV higher.", "Some polarisation reaches 1 per μm at 3.31 eV, but from 3.39 to 3.73 eV none does, and only at 4.04 eV do they all. The first polarisation lies along a and the last at 31° from c, 76° apart. In between, the strongest absorption falls back to 0.31 per μm, at 3.45 eV.", "Up to 10 eV, the mean ε₂, smoothed by 0.1 eV, has peaks of 5.7 at 6.2 eV and 7.4 at 8.4 eV.", "Sunlight (AM1.5G) offers 1.3 mA/cm² above the band gap of 3.11 eV, of which a film 500 nm thick on a mirror, with no reflection at its front, absorbs 0.4 by direct transitions. With only the radiative loss of a perfect absorber with that gap, a film's efficiency would be 1.0%. That is as uncertain as the absorption near the edge.", "The shift exceeds the gap that it corrects, so the strength of the absorption near the edge is uncertain. Where that absorption is strong, the index is uncertain too, even at long wavelengths. In a magnet one shift for all transitions is crude, and those within an ion's own shell, which colour many such crystals, are missing. r²SCAN+rVV10 misplaces the f levels of Ce, so the transitions from or to them are unreliable.", "A weaker band lies below the main absorption, and the onset at 1 per μm may be either's.", "The remaining notes are on the crystal's structure and ground state.", "Beside the open 4f shell of trivalent Ce, the gap in r²SCAN+rVV10 usually opens at the 4f levels, and one of this size was typically a third of HSE06's in our tests."]}, "run_times": {"this_property": ["HSE06 single point with band energies (12 atoms, 18 k-points, bands at 5 k-points, spin-polarised): 3.4 min on 32 vCPUs (AMD EPYC).", "r²SCAN+rVV10 single point with independent-particle optics, 2 runs (12 atoms, 100 k-points, spin-polarised): 3.1 min (1 k-point for the optics, 57 empty bands) and 19 min (106 empty bands, k·p interpolation between the k-points) on 16 vCPUs.", "Together these used 7.8 vCPU-hours."]}}